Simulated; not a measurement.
{"formula": "Pm2GeI2", "space_group": "P-3m1", "property": "relaxed structure and formation energy", "method": {"name": "r²SCAN+rVV10", "program": "our DFT code", "known_error": "On layered crystals in our tests, it missed measured formation enthalpies by 0.08 eV per atom and volumes by 1.9% on average. Its competing phases and elements may have used any of our builds. Put on one zero, their energies agreed within 0.13 meV per atom in nine of ten, but about one magnetic run in fifty ended in another state."}, "notes": ["A learned potential took the relaxation's first steps, and DFT finished it. No distortion of lower symmetry was looked for, except any that an order of spins or orbitals brings, so the crystal may be unstable against one.", "The values with spin–orbit coupling rest on a further run, with no atom moved. All the others leave it out. In our tests on six compounds, our DFT code and VASP differed by 0.01 eV per atom on average in the coupling's effect on the formation energy.", "The hull is built from a list of measured and predicted phases of these elements, in the same method. Most of those were relaxed by a learned potential and then loosely by DFT, which in a few left the potential's cell as it was.", "The density takes Pm's mass number as 145.", "The formation energy is relative to double hcp Pm, diamond Ge and solid I₂.", "Pm is calculated as trivalent, with its 4f electrons held in the core, so their moment and levels are left out. Its PAW file is pslibrary's, regenerated with an added f projector that was set by agreement with VASP.", "Promethium has no stable isotope, so this crystal is radioactive.", "With spin–orbit coupling a gap in r²SCAN+rVV10 is usually too narrow, so it needn't be nearer the real one than the gap without.", "Its values with spin–orbit coupling are our DFT code's without it, plus the changes that VASP finds in r²SCAN, since our DFT code can't add it with our PAW files that hold 4f electrons in the core."], "caution": "Some of these results are doubtful; see the notes after them.", "structure": {"cell": {"a": 4.316, "c": 10.746}, "sites": [["Pm", "2d", "1/3", "2/3", 0.1507], ["Ge", "1a", 0, 0, 0], ["I", "2d", "1/3", "2/3", 0.6601]], "relaxed_in": "r²SCAN+rVV10", "before_relaxation": {"source": "a guess, made by putting other elements into another crystal's structure, and relaxing or resizing it with learned potentials", "space_group": "P-3m1", "cell": {"a": 4.301, "c": 11.563}, "sites": [["Pm", "2d", "1/3", "2/3", 0.1403], ["Ge", "1a", 0, 0, 0], ["I", "2d", "1/3", "2/3", 0.684]]}}, "values": {"formation_energy_eV_per_atom": -1.449, "energy_above_hull_meV_per_atom": 0, "band_gap_eV": 0.24, "gap_is_direct": false, "least_direct_gap_eV": 0.51, "density_g_per_cm3": 5.9, "volume_Å3_per_atom": 34.66, "magnetic_order_without_4f_moments": "none", "formation_energy_with_spin_orbit_eV_per_atom": -1.435, "band_gap_with_spin_orbit_eV": 0.13, "least_direct_gap_with_spin_orbit_eV": 0.49, "dimensions_of_bonding": 2, "is_polar": false, "nearest_neighbours_Å": {"Pm–Ge": 2.97, "Pm–I": 3.22}, "neighbours": {"Pm": "3 Ge at 2.97 Å and 3 I at 3.22 Å", "Ge": "6 Pm at 2.97 Å [octahedron, angles 87 to 93°]", "I": "3 Pm at 3.22 Å"}, "lowest_mixture_of_other_formulas": [{"formula": "Pm6Ge3I5", "space_group": "C2/m", "share_of_atoms": 0.81, "formation_energy_eV_per_atom": -1.408, "structure_is_by_analogy": true}, {"formula": "PmI3", "space_group": "Cmcm", "share_of_atoms": 0.147, "formation_energy_eV_per_atom": -1.651, "structure_is_by_analogy": true}, {"formula": "Pm3Ge5", "space_group": "Fdd2", "share_of_atoms": 0.042, "formation_energy_eV_per_atom": -0.852, "structure_is_by_analogy": true}], "energy_above_that_mixture_meV_per_atom": -29}, "notes_on_the_results": {"notes": ["With a gap as narrow as this crystal's, r²SCAN+rVV10 can put the wrong valley lowest, as it does in Ge.", "Through its 3 I, Pm shares corners with 6 Pm (Pm–I–Pm 84°). That count leaves out Ge.", "The strongest bonds, judged by their lengths, form layers, and the shortest contact between those is I–I at 4.25 Å.", "Another structure of this formula, one built by analogy with a form of Y₂GeI₂, in space group R-3m, lies 2 meV per atom below the crystal, which counts as a tie, and has nearly the same volume.", "Holding 4f in the core leaves false steps in formation energy from one lanthanide to the next. The energy above the hull mostly cancels these steps. A frozen 4f shell overstates the lanthanides' contraction. In our r²SCAN tests against measured cells, insulators' volumes were typically 2% too large with Pr or Nd and 1 to 2% too small with Dy to Tm, against 0.5% too large with Y, La or Lu. Going by its neighbours Nd and Sm, Pm is probably divalent in salts such as its diiodide, but is held trivalent here. So this crystal may really lie above a mixture that holds Pm²⁺.", "No moments survive from a start with parallel spins.", "The band gap is indirect, from Γ to M. The least direct gap lies at M.", "In VASP's r²SCAN, the gap with spin–orbit coupling is 0.16 eV, against 0.27 eV without it. Its band edges weren't searched for again with spin–orbit coupling, so its gap with that may be too wide.", "In r²SCAN+rVV10, a gap as narrow as this crystal's is often half the real one, or less."]}, "run_times": {"relaxation_and_ground_state": ["The learned potential PET-OMat, first guess at the structure, which DFT may not use (5 atoms): 12 s on 4 vCPUs (AMD EPYC).", "Our DFT code, r²SCAN+rVV10 single point, 4 runs (5 atoms): from 4 s (72 k-points, light settings) to 12 s (54 k-points, spin-polarised) on 4 vCPUs (Intel Xeon), summing to 27 s.", "Our DFT code, r²SCAN+rVV10 relaxation, 3 runs (5 atoms): from 5 s (144 k-points, 2 steps) to 12 s (243 k-points, 5 steps) on 4 vCPUs (Intel Xeon), summing to 28 s.", "Our DFT code, r²SCAN+rVV10 single point with band energies, 2 runs (5 atoms, 144 k-points): 6 s (bands at 21 k-points) and 10 s (bands at 103 k-points) on 4 vCPUs (Intel Xeon)."]}}